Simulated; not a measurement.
{"formula": "C2H5AgN2O5", "space_group": "P2_1", "property": "band gap", "method": {"name": "HSE06, without phonons or spin–orbit coupling, but for the values that name the coupling", "program": "dft", "known_error": "In our tests on crystals other than halides to which it gave 4 to 6 eV, HSE06 missed 14 measured band gaps by 0.4 eV on average, nearly always too narrow, and 28 edges of absorption by as much, either way."}, "notes": ["HSE06's band edges were sought on its k-mesh, at points where the ground state's bands lie at or near their edges, and where its own levels pointed to a narrower gap. So a place that symmetry doesn't fix is usually taken from those bands, and is only rough.", "Coordinates of k are in the reciprocal axes of the conventional cell."], "values": {"band_gap_eV": 4.13, "gap_type": "indirect", "valence_top_at": "zone-boundary point k = (0.5, 0, −0.5)", "conduction_bottom_at": "Γ", "least_direct_gap_eV": 4.53, "least_direct_gap_at": "near k = (0.48, 0, −0.44)", "band_gap_with_spin_orbit_eV": 4.11}, "structure": {"cell": {"a": 5.505, "b": 19.088, "c": 5.25, "beta": 99.97}, "sites": [["Ag", "2a", 0.1494, 0, 0.0994], ["Ag", "2a", 0.1959, 0.5343, 0.607], ["C", "2a", 0.3162, 0.09, 0.6126], ["C", "2a", 0.363, 0.4442, 0.1197], ["C", "2a", 0.4453, 0.9025, 0.7026], ["C", "2a", 0.4908, 0.6311, 0.2088], ["O", "2a", 0.0026, 0.8799, 0.3298], ["O", "2a", 0.0485, 0.6568, 0.8283], ["O", "2a", 0.109, 0.0815, 0.6768], ["O", "2a", 0.1557, 0.4529, 0.1838], ["O", "2a", 0.1627, 0.2285, 0.4452], ["O", "2a", 0.1768, 0.8066, 0.1023], ["O", "2a", 0.2235, 0.3114, 0.9428], ["O", "2a", 0.2384, 0.7296, 0.6143], ["O", "2a", 0.3852, 0.0642, 0.4148], ["O", "2a", 0.4327, 0.4706, 0.9233], ["N", "2a", -0.0138, 0.832, 0.1627], ["N", "2a", 0.0406, 0.7056, 0.6655], ["N", "2a", 0.4019, 0.1747, 0.9755], ["N", "2a", 0.4448, 0.3564, 0.473], ["H", "2a", 0.2649, 0.1496, 0.0525], ["H", "2a", 0.3094, 0.3809, 0.5549], ["H", "2a", 0.3187, 0.2191, 0.8891], ["H", "2a", 0.3209, 0.9392, 0.5852], ["H", "2a", 0.3579, 0.3144, 0.3743], ["H", "2a", 0.336, 0.8708, 0.8129], ["H", "2a", 0.3616, 0.5942, 0.0993], ["H", "2a", 0.3866, 0.6645, 0.3193], ["H", "2a", 0.4208, 0.8377, 0.3795], ["H", "2a", 0.4632, 0.6913, 0.8728]], "relaxed_in": "r²SCAN+rVV10", "starting_structure": "a measured one from the Crystallography Open Database"}, "ground_state": {"method": "r²SCAN+rVV10", "program": "dft", "energy_above_hull_meV_per_atom": 376, "band_gap_eV": 2.86, "magnetic_order": "none"}, "notes_on_the_results": {"notes": ["The gap with spin–orbit coupling is HSE06's, less the 0.02 eV that the coupling takes from the gap in r²SCAN on this structure."]}, "run_times": {"this_property": ["HSE06 single point with band energies (60 atoms, 20 k-points, bands at 7 k-points): 57 s on 32 vCPUs (AMD EPYC).", "r²SCAN single point, 2 runs (60 atoms): 15 s (20 k-points) and 38 s (70 k-points) on 16 vCPUs (AMD EPYC).", "r²SCAN single point with band energies, 3 runs (60 atoms, 20 k-points): from 27 s (bands at 28 k-points) to 34 s (bands at 57 k-points) on 16 vCPUs (AMD EPYC), summing to 94 s.", "r²SCAN+SOC single point with band energies (60 atoms, 20 k-points, with a search for the band edges over many further k-points): 3.3 min on 16 vCPUs (AMD EPYC).", "Together these used 2.0 vCPU-hours.", "Of these, the runs added for a study of the band edges with spin–orbit coupling (methods run: r²SCAN, r²SCAN+SOC) used 92 vCPU-minutes.", "A calculation may also rest on runs that weren't added for it."]}}